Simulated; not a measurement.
{"material": "amorphous SiO₂/largely crystalline HfO₂ with an oxide layer of 50% V and 50% Y, at 3.6×10¹⁴ cations/cm²", "family": "thinner and thicker dipole layers between amorphous silica and largely crystalline hafnia", "design": {"dopant": "V", "codopant": "Y", "share": 50, "cations": 4}, "added_cations_1e14_per_cm2": {"V": 1.81, "Y": 1.81}, "method": "Learned potentials made this structure. NEP89 quenched the two films, and PET-MAD relaxed them, and then, with every mass set to 25 u, melted the middle of the stack at 5000 K, held it at 3200 K for 4.5 ps, cooled it to 1400 K in 9 ps and then to 100 K, and relaxed it. r²SCAN at 500 eV (PAW, Γ point, dipole correction) then relaxed it for up to 12 steps, towards 0.12 eV/Å. Atoms tagged 0 stayed where the potentials put them, and those tagged 2 moved as one body. The undoped stacks' and crystalline oxides' values were calculated beforehand in the DFT code, with the same PAW files. A threshold shift is the vacuum step of a blank, which is the same stack with a layer of HfO₂, less this stack's. The blank's layer has as many cations as this one. What HSE06 adds to the blank is taken from a blank with eight. No cell was tested for whether bonds still join the silica to the hafnia.", "check_against_measurements": "At this dose the method failed its check. With La, Al and Y, mean shifts from the blank were 0.165 V off, where predicting no shift gives 0.166, though the three came out in the measured order. From the stack with no layer, which wasn't the check's zero, they were 0.05 V off. The measured values were interpolated or scaled from other doses, and the other elements and quantities are unchecked at this one. No measured shift was compared for V. Measured with Y alone, in other stacks: −0.14 V for 0.1 nm of its oxide, and −0.22 V for 0.7 nm (Zheng et al., IEEE Transactions on Electron Devices, 2022).", "limits": "There is no silicon channel, gate metal or fixed charge, and the layer was put at the interface by hand. The potentials have no explicit long-range electrostatics. PET-MAD's energies favour large dipoles more than r²SCAN's do, so it probably exaggerates differences between layers. The slab's free faces can set its gap. The melt's height is fixed by an assumed volume for each oxide, which the added thickness mostly repeats.", "note": "This is one small glass. Its step scatters from glass to glass by 0.6 to 1.2 V, depending on the layer, so only the mean of many is a prediction. A state's shares are as the DFT code divides it among the atoms, and another division would give other shares.", "zero_of_the_shifts": "The blank only adds HfO₂ to HfO₂, which should shift nothing, yet its vacuum step lies 0.21 ± 0.05 V from that of the stack with no layer, for an unknown cause. So the zero of these shifts is unsure by about that much, and those from the blank were mostly more negative than the measured ones. This layer's mean shift is negative from the blank and positive from the stack with no layer, so the calculation doesn't show which way it moves a threshold.", "threshold_shift_of_all_cells_V": {"mean": -0.202, "standard_error": 0.075, "cells": 128, "mean_from_the_stack_with_no_layer": 0.011}, "r2SCAN": {"vacuum_step_hafnia_less_silica_eV": -1.629, "slab_gap_eV": 1.69, "highest_filled_state_shares": {"O": 0.95, "Si": 0.01, "Hf": 0.04, "Y": 0.0, "V": 0.0}, "lowest_empty_state_shares": {"O": 0.24, "Si": 0.0, "Hf": 0.03, "Y": 0.0, "V": 0.73}, "threshold_shift_V": -0.742, "largest_force_left_eV_per_angstrom": 0.103, "dopants": {"V": {"effective_coordination_number": 3.89, "oxygen_bond_angstrom": 1.73, "share_of_its_oxygens_on_Si": 0.0, "share_of_its_oxygens_on_Hf": 0.88}, "Y": {"effective_coordination_number": 5.37, "oxygen_bond_angstrom": 2.307, "share_of_its_oxygens_on_Si": 0.54, "share_of_its_oxygens_on_Hf": 0.69}}, "Si_O_Si_bridges": 43, "oxygens_on_one_Si": 10, "O_O_bonds": 0}, "structure_from_the_learned_potentials": {"cell_angstrom": [10.5, 10.5, 29.0], "elements": "O O Si O Si Si Si O O O O Si O O O O O O O Si O Si O Si O Si Si O O Si O Si O O O O O Si O O Si O Si Si O O Si O O O O Si Si O O O Si O Si O O O O O O O O Si O Si Si O O O O O Hf O O Hf Hf Hf O O Hf O O O O O Hf O O Hf Hf Hf Hf O O O O O Hf O Hf O O O Hf O O O O O O O Hf Hf Hf Hf Hf O Hf Hf O O O O O O Hf O O Hf O O O Hf O O Hf O O O Y O V O O O O Y O O V O", "tags": "101011100100100101101010100100100100001110111010000001001110011101100010112121111111211222211212121111211221211222221111112121111111211112211111111111111111", "positions_angstrom": [[3.57, 1.556, 10.297], [4.858, 1.587, 7.863], [4.979, 6.84, 9.743], [4.294, 5.002, 6.942], [10.114, 1.416, 11.061], [2.698, 2.188, 11.527], [3.085, 7.692, 13.979], [9.667, 4.363, 6.346], [8.791, 8.791, 8.489], [1.148, 1.91, 11.082], [9.619, 6.216, 8.009], [8.195, 3.984, 6.967], [4.152, 5.932, 10.796], [8.882, 0.385, 5.395], [7.023, 5.058, 6.611], [9.156, 2.719, 11.085], [2.601, 3.229, 6.13], [5.121, 10.082, 11.754], [7.29, 1.213, 13.072], [2.325, 1.642, 6.231], [10.203, 6.491, 12.701], [7.65, 1.052, 6.24], [4.356, 7.677, 15.021], [9.894, 7.629, 8.746], [5.974, 7.906, 12.99], [5.708, 5.776, 7.198], [1.197, 8.036, 6.47], [9.406, 5.128, 10.537], [0.794, 8.129, 8.067], [0.125, 5.529, 6.916], [5.922, 7.983, 10.399], [8.999, 10.402, 8.495], [2.305, 1.253, 7.834], [6.508, 6.156, 15.942], [0.942, 1.291, 5.488], [7.701, 0.554, 7.792], [5.988, 5.991, 8.786], [3.509, 1.893, 8.741], [7.737, 9.44, 11.877], [1.878, 7.853, 15.126], [2.904, 5.416, 11.695], [0.524, 9.231, 5.617], [6.201, 8.858, 11.725], [4.103, 10.408, 12.98], [3.972, 9.877, 16.674], [8.339, 3.732, 8.564], [10.448, 6.175, 11.151], [3.242, 3.494, 8.75], [4.696, 9.592, 7.307], [5.389, 7.23, 6.537], [7.774, 2.646, 6.188], [4.857, 0.524, 6.605], [4.173, 8.086, 7.214], [7.036, 3.974, 11.051], [3.883, 7.493, 8.708], [3.593, 0.827, 5.622], [8.374, 3.924, 10.202], [3.127, 9.094, 13.145], [9.164, 6.229, 13.919], [1.544, 5.079, 7.576], [6.196, 0.616, 5.707], [9.862, 0.515, 12.385], [2.965, 3.769, 11.89], [10.17, 7.532, 10.32], [0.556, 6.672, 5.849], [9.486, 0.492, 9.902], [1.486, 5.702, 10.968], [10.387, 0.167, 5.975], [2.803, 8.039, 6.354], [2.924, 4.26, 7.345], [8.405, 0.039, 12.888], [10.269, 0.291, 7.585], [5.004, 2.614, 20.276], [8.406, 0.759, 20.82], [6.023, 4.392, 21.782], [8.715, 7.695, 14.506], [1.748, 6.138, 22.758], [4.958, 6.112, 20.201], [6.741, 9.274, 16.117], [9.77, 5.165, 16.964], [5.73, 9.715, 17.863], [6.733, 0.719, 15.096], [3.15, 1.22, 12.752], [8.405, 7.978, 20.833], [9.433, 0.889, 22.536], [8.282, 4.411, 20.877], [9.659, 9.522, 17.986], [6.021, 0.891, 21.789], [8.219, 2.639, 22.883], [3.078, 7.89, 22.72], [6.911, 6.144, 21.163], [4.999, 0.223, 14.294], [1.479, 5.41, 17.322], [1.748, 9.635, 22.762], [4.005, 7.867, 20.828], [6.912, 2.64, 21.164], [1.201, 9.78, 19.212], [8.217, 6.134, 22.879], [9.536, 7.216, 16.941], [7.393, 9.677, 19.068], [6.716, 2.743, 15.205], [0.023, 3.208, 16.826], [9.435, 4.39, 22.523], [2.805, 7.668, 18.87], [2.64, 0.825, 16.912], [3.074, 0.887, 22.709], [10.497, 2.632, 21.82], [1.629, 9.42, 17.257], [6.912, 9.641, 21.167], [7.45, 2.302, 19.097], [2.557, 6.171, 20.956], [8.217, 9.635, 22.889], [10.496, 6.137, 21.823], [10.495, 9.635, 21.832], [6.021, 7.891, 21.79], [0.708, 4.385, 23.596], [4.045, 4.298, 20.939], [3.908, 0.977, 20.831], [5.935, 5.937, 17.753], [8.827, 0.764, 18.802], [6.634, 7.685, 14.817], [9.979, 5.761, 18.97], [9.434, 7.89, 22.532], [9.039, 7.698, 18.848], [3.076, 4.391, 22.708], [3.863, 5.841, 16.822], [2.883, 0.716, 18.845], [2.522, 9.613, 20.868], [8.56, 1.396, 16.749], [2.876, 4.511, 19.131], [3.214, 7.972, 16.809], [4.972, 9.636, 20.034], [0.708, 0.89, 23.605], [6.738, 2.941, 17.274], [5.871, 1.066, 17.067], [5.122, 7.825, 17.754], [9.967, 5.379, 15.02], [1.747, 2.636, 22.756], [0.707, 7.884, 23.604], [7.917, 4.545, 17.344], [1.387, 6.212, 19.295], [9.505, 2.615, 14.374], [0.4, 7.972, 19.695], [2.649, 2.626, 20.972], [7.619, 3.43, 13.109], [8.59, 10.213, 14.49], [3.023, 4.461, 17.418], [0.203, 0.958, 19.303], [0.829, 0.822, 15.771], [7.79, 5.53, 13.504], [2.955, 6.336, 13.069], [10.223, 8.945, 15.788], [5.208, 4.044, 17.856], [7.287, 6.593, 19.102], [9.995, 1.992, 15.812], [2.957, 2.889, 16.698]]}, "structure_after_r2SCAN": {"cell_angstrom": [10.5, 10.5, 29.0], "elements": "O O Si O Si Si Si O O O O Si O O O O O O O Si O Si O Si O Si Si O O Si O Si O O O O O Si O O Si O Si Si O O Si O O O O Si Si O O O Si O Si O O O O O O O O Si O Si Si O O O O O Hf O O Hf Hf Hf O O Hf O O O O O Hf O O Hf Hf Hf Hf O O O O O Hf O Hf O O O Hf O O O O O O O Hf Hf Hf Hf Hf O Hf Hf O O O O O O Hf O O Hf O O O Hf O O Hf O O O Y O V O O O O Y O O V O", "tags": "101011100100100101101010100100100100001110111010000001001110011101100010112121111111211222211212121111211221211222221111112121111111211112211111111111111111", "positions_angstrom": [[3.474, 1.498, 10.287], [4.858, 1.587, 7.863], [4.904, 6.749, 9.739], [4.294, 5.002, 6.942], [9.968, 1.366, 11.129], [2.581, 2.067, 11.525], [2.819, 7.502, 13.958], [9.667, 4.363, 6.346], [8.791, 8.791, 8.489], [1.015, 1.814, 11.156], [9.619, 6.216, 8.009], [8.195, 3.984, 6.967], [3.99, 5.827, 10.72], [8.882, 0.385, 5.395], [7.023, 5.058, 6.611], [9.036, 2.687, 11.128], [2.601, 3.229, 6.13], [4.935, 9.91, 11.784], [7.026, 0.991, 13.124], [2.325, 1.642, 6.231], [10.013, 6.375, 12.726], [7.65, 1.052, 6.24], [4.057, 7.439, 15.034], [9.894, 7.629, 8.746], [5.756, 7.755, 13.028], [5.708, 5.776, 7.198], [1.197, 8.036, 6.47], [9.151, 5.134, 10.578], [0.794, 8.129, 8.067], [0.125, 5.529, 6.916], [5.838, 7.846, 10.456], [8.999, 10.402, 8.495], [2.305, 1.253, 7.834], [6.135, 5.808, 15.877], [0.942, 1.291, 5.488], [7.701, 0.554, 7.792], [5.988, 5.991, 8.786], [3.509, 1.893, 8.741], [7.58, 9.275, 11.932], [1.584, 7.605, 15.072], [2.751, 5.282, 11.631], [0.524, 9.231, 5.617], [6.042, 8.712, 11.781], [3.879, 10.206, 12.984], [3.553, 9.534, 16.734], [8.339, 3.732, 8.564], [10.286, 6.094, 11.164], [3.242, 3.494, 8.75], [4.696, 9.592, 7.307], [5.389, 7.23, 6.537], [7.774, 2.646, 6.188], [4.857, 0.524, 6.605], [4.173, 8.086, 7.214], [6.837, 3.77, 10.96], [3.883, 7.493, 8.708], [3.593, 0.827, 5.622], [8.233, 3.859, 10.201], [2.879, 8.911, 13.128], [8.926, 6.015, 13.885], [1.544, 5.079, 7.576], [6.196, 0.616, 5.707], [9.628, 0.463, 12.436], [2.881, 3.646, 11.877], [10.147, 7.473, 10.328], [0.556, 6.672, 5.849], [9.421, 0.46, 9.926], [1.292, 5.51, 10.963], [10.387, 0.167, 5.975], [2.803, 8.039, 6.354], [2.924, 4.26, 7.345], [8.209, -0.115, 12.944], [10.269, 0.291, 7.585], [4.498, 2.219, 20.305], [7.892, 0.366, 20.868], [5.512, 3.992, 21.818], [8.381, 7.443, 14.496], [1.237, 5.738, 22.795], [4.455, 5.72, 20.27], [6.447, 8.982, 16.157], [9.318, 4.851, 16.946], [5.332, 9.36, 17.853], [6.442, 0.457, 15.138], [3.012, 1.071, 12.735], [7.902, 7.582, 20.872], [8.922, 0.49, 22.572], [7.78, 4.025, 20.912], [9.239, 9.155, 18.087], [5.51, 0.492, 21.825], [7.708, 2.239, 22.919], [2.567, 7.49, 22.756], [6.4, 5.744, 21.2], [4.718, -0.054, 14.343], [1.078, 5.108, 17.306], [1.237, 9.236, 22.798], [3.511, 7.475, 20.863], [6.4, 2.241, 21.2], [0.725, 9.394, 19.232], [7.706, 5.734, 22.915], [8.957, 6.888, 16.971], [6.936, 9.301, 19.113], [6.317, 2.445, 15.266], [-0.428, 2.89, 16.943], [8.924, 3.99, 22.56], [2.38, 7.297, 18.885], [2.212, 0.467, 16.961], [2.563, 0.488, 22.746], [9.986, 2.232, 21.856], [1.192, 9.036, 17.271], [6.4, 9.242, 21.203], [6.984, 1.939, 19.156], [2.051, 5.76, 20.987], [7.706, 9.236, 22.925], [9.985, 5.737, 21.859], [9.984, 9.236, 21.868], [5.51, 7.492, 21.826], [0.197, 3.985, 23.632], [3.538, 3.905, 20.977], [3.405, 0.578, 20.875], [5.533, 5.583, 17.682], [8.369, 0.396, 18.871], [6.295, 7.413, 14.861], [9.54, 5.395, 18.948], [8.922, 7.49, 22.568], [8.581, 7.302, 18.913], [2.565, 3.992, 22.744], [3.464, 5.5, 16.783], [2.393, 0.344, 18.886], [2.024, 9.222, 20.909], [8.136, 1.056, 16.813], [2.433, 4.138, 19.122], [2.813, 7.61, 16.803], [4.49, 9.242, 20.063], [0.197, 0.49, 23.642], [6.292, 2.596, 17.333], [5.466, 0.722, 17.091], [4.732, 7.469, 17.726], [9.687, 5.175, 15.03], [1.236, 2.237, 22.793], [0.196, 7.484, 23.64], [7.465, 4.21, 17.339], [0.964, 5.84, 19.284], [9.082, 2.39, 14.495], [-0.045, 7.574, 19.741], [2.14, 2.233, 21.01], [7.222, 3.214, 13.051], [8.377, 10.02, 14.541], [2.617, 4.118, 17.413], [-0.272, 0.575, 19.418], [0.408, 0.513, 15.859], [7.599, 5.261, 13.414], [2.78, 6.175, 13.012], [9.79, 8.638, 15.866], [4.742, 3.705, 17.851], [6.803, 6.199, 19.136], [9.573, 1.69, 15.891], [2.516, 2.544, 16.717]]}, "run_times": ["melt and quench of 2 cells with the learned potential PET-MAD, 64 runs (156 atoms): 1,928 to 7,287 s each on 4 vCPUs (AMD EPYC, Intel Xeon).", "r²SCAN relaxation, 128 runs (156 atoms): 80 to 894 s each on 16 vCPUs (AMD EPYC, Intel Xeon).", "HSE06 single point, 4 runs (156 atoms): 507 to 569 s each on 16 vCPUs (AMD EPYC)."]}